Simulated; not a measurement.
{"formula": "Sr5In2Bi", "space_group": "I4/mcm", "property": "magnetic ground state among collinear orders", "method": {"name": "r²SCAN", "program": "dft", "known_error": "On metals with no moment on V to Ni or in an f shell in our tests, it told rightly whether a magnet has a net moment or is an antiferromagnet in 4 of 7, gave moments to 7 of 18 that have no magnetic order, and made weak magnets' moments several times too large. Its competing phases and elements may have used any of our builds. Put on one zero, their energies agreed within 0.13 meV per atom in nine of ten, but about one magnetic run in fifty ended in another state."}, "notes": ["The moments are spins alone, and a site's is that within a sphere whose radius is about 0.4 of its atom's shortest bond.", "A label such as Sr1 counts that element's sites, in the structure's order.", "The values with spin–orbit coupling rest on a further run, with no atom moved and the spins started along c. All the others leave it out.", "The polarisation is averaged over about 0.1 eV."], "caution": "Some of these results are doubtful; see the notes after them.", "values": {"magnetic_order": "ferromagnetic", "kind_of_order_is_decided_in_this_method": false, "net_moment_μB_per_formula_unit": 2.22, "magnetisation_T": 0.083, "site_moments_μB": {"Sr1": 0.08, "Sr2": 0.09, "In": 0.1, "Bi": 0.05}, "spin_polarisation_at_fermi_level_percent": 11, "with_spin_orbit": {"net_spin_moment_μB_per_formula_unit": 2.14}, "without_it_on_the_same_k_points": {"net_spin_moment_μB_per_formula_unit": 2.18}, "list_of_orders": [{"order": "parallel spins", "energy_meV_per_magnetic_atom": -2.5}, {"order": "no moments", "energy_meV_per_magnetic_atom": 12.7}]}, "structure": {"cell": {"a": 8.888, "c": 15.68}, "sites": [["Sr", "4c", 0, 0, 0], ["Sr", "16l", 0.1735, 0.6735, 0.1422], ["In", "8h", 0.3834, 0.8834, 0], ["Bi", "4a", 0, 0, 0.25]], "relaxed_in": "r²SCAN", "starting_structure": "a calculated one from the Alexandria database"}, "ground_state": {"method": "r²SCAN", "program": "dft", "energy_above_hull_meV_per_atom": 18}, "notes_on_the_results": {"notes": ["By their coarse meshes of k-points, the list's energies can be several meV off.", "The magnetic order is undecided, since the lowest states are too close to rank with confidence. One of them has a net moment of 0.5 μB per formula unit, and the values are for another. DFT often gives a metal weak moments that the real one lacks, so this one's may not be real.", "No state is clearly lower than this one, of those found from seven collinear starts. The list's distances and energies, per Sr or In or Bi atom, are from rougher runs with fewer k-points, on the structure relaxed from parallel spins. With the two compared states relaxed and with the full k-points, the best other state lies 11.7 meV per Sr or In or Bi atom higher. The list leaves out further states, from +2.7 up. One rougher run, whose opposed spins are slight within the atomic spheres, ended 2.7 meV per Sr or In or Bi atom above parallel spins, and isn't counted among the other states. So parallel spins may lead by less or not at all."]}}